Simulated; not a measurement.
{"formula": "PbTiO3", "space_group": "P4mm", "property": "point defect", "of": {"defect": "Bi on Pb's site"}, "method": {"name": "HSE06 supercell at one k-point, with the atoms relaxed from where r²SCAN left them after a search in PBEsol, and corrected for its size, with r²SCAN's changes of energy in a larger supercell of 125 atoms", "program": "VASP 6.6.1, with our DFT code for the band gap and the permittivities, and pydefect 0.10.1 for the correction", "known_error": "Twenty donors' levels were 0.13 eV from measured ones on average, but the eight deeper than 0.1 eV were 0.3 off and the worst 1.2; those tests had no larger supercell and no relaxation in the hybrid."}, "notes": ["Charges from +1 to −1 were calculated, in a supercell of 60 atoms whose images lie 9.7 Å apart. There, at one mean-value k-point, away from Γ, VASP relaxed eight defect structures with PBEsol, and then, with r²SCAN, the best at each charge that the defect held. A relaxation stops, often at its first step in the second functional, once it is predicted to gain under 4 meV more in the first or 8 meV in the second, and that gain is counted. One that runs out of steps may have up to 50 meV left. The size correction (after Kumagai and Oba) uses a static permittivity of 17 to 52 by axis.", "Spin–orbit coupling is left out, and could move a level in the 6p shell of Bi by half an eV or more, though hardly one in its 6s shell.", "Only the nearest neighbours are listed, so longer bonds may be left out.", "In such a compound of Pb and Ti, HSE06's gap may be too wide as well as too narrow, and the levels' depths err with it.", "The remaining notes are on the crystal's structure and ground state.", "The gap in r²SCAN is typically 20 to 30% too narrow, by our tests."], "caution": "Some of these results are doubtful; see the notes after them.", "structure": {"cell": {"a": 3.842, "c": 4.486}, "sites": [["Pb", "1a", 0, 0, 0], ["Ti", "1b", 0.5, 0.5, 0.4515], ["O", "1b", 0.5, 0.5, 0.8397], ["O", "2c", 0.5, 0, 0.3486]], "relaxed_in": "r²SCAN", "starting_structure": "a measured one from the Crystallography Open Database"}, "values": {"host_band_gap_eV": 3.12, "stable_charges": [1, 0], "further_charges_may_be_stable": true, "transition_levels": [{"charges": "+1/0", "above_valence_band_eV": 2.63, "below_conduction_band_eV": 0.49}], "capture_of_a_carrier": {"charge_before": 0, "captures": "hole", "zero_phonon_line_eV": 2.63, "relaxation_energy_eV": 0.72, "mean_phonon_energy_meV": 80, "huang_rhys_factor": 9.0, "classical_barrier_to_nonradiative_capture_eV": 1.26, "emission_peak_if_radiative_eV": 1.91, "emission_width_at_300_K_eV": 0.59}}, "ground_state": {"method": "r²SCAN", "program": "our DFT code", "energy_above_hull_meV_per_atom": 0, "magnetic_order": "none"}, "notes_on_the_results": {"notes": ["VASP then relaxed the perfect cell and two of the defect's structures in HSE06, on the same lattice. The perfect cell's atoms moved by up to 0.03 Å, which gained 0.11 eV, and the defect's structures were given the same moves beforehand. The valence-band top is the perfect cell's highest level, moved by r²SCAN's step from its k-point to the true top. The gap of 3.12 eV is HSE06's by our DFT code on r²SCAN's structure, plus the 0.06 eV by which relaxing widened it at the cell's k-point. These values leave out spin–orbit coupling, which narrows the ground state's gap by 0.02 eV.", "With r²SCAN, VASP also relaxed the states that are stable or nearly so in a larger supercell, of 125 atoms whose images lie 12.4 Å apart, and corrected them likewise. That changed their energies by −0.02 eV at +1 and −0.18 eV at 0. HSE06 wasn't run in that cell, and its energies at those charges are given the same changes. A still larger cell might move a level by up to as much again, either way.", "As the Fermi level rises through the gap, the defect's charge goes from +1 to 0. (+1/0) lies 2.63 eV above the valence-band top and 0.49 eV below the conduction-band bottom. No negative state was found to be stable in the gap (but no starting structure put a second electron into the first one's distortion).", "Counting from the valence-band top, the study from r²SCAN's energies, in HSE06's gap of 3.06 eV on r²SCAN's structure, has (+1/0) at 2.88 eV. That study's energy at a charge of 0 isn't plain r²SCAN's, whose self-interaction tends to spread a carrier. The trapped electron's energy is taken from its orbital, as calculated in the same structure without that carrier.", "At a charge of +1, it has 8 O at 2.26 to 2.80 Å, where Pb had 8 O at 2.46 to 2.82 Å. At a charge of 0, with one unpaired electron and 69% of the atoms' spin on one Ti, it has 8 O at 2.24 to 2.83 Å, where Pb had 8 O at 2.46 to 2.82 Å.", "The defect's own relaxation in HSE06 gained 0.00 eV at +1 and 0.14 eV at 0.", "At a charge of 0 the defect can capture a hole from the valence-band top, which frees 2.63 eV. The atoms then move, by 1.5 amu^½ Å in mass-weighted distance, and give 0.72 eV to phonons, so the emission peaks at 1.91 eV. Of that relaxation, 0.24 eV is the correction for the cell's size, mostly for the ions' polarisation beyond it. The motion and its forces are only those within the cell. By the forces that set off that motion, the phonons' mean energy is 80 meV, and so the Huang–Rhys factor is 9.0. That makes the band 0.57 eV wide at half its height in the cold, and 0.59 eV at 300 K. The two states' parabolas cross 1.3 eV up, which is the classical barrier to capture without light. Any error in HSE06's gap passes into these energies. Stiff modes rule the phonons' mean energy, so the Huang–Rhys factor is a lower bound. In our one test, HSE06 put the emission of C in GaN 0.6 eV too low.", "The remaining notes are on the crystal's structure and ground state.", "Its cell's c ends 8% longer than in the measured structure from which it began, which is beyond the usual error."]}, "run_times": {"this_property": ["Our DFT code, r²SCAN single point, 2 runs (5 atoms): 3 s (150 k-points) and 5 s (588 k-points) on 4 vCPUs (AMD EPYC).", "Our DFT code, HSE06 single point with band energies (5 atoms, 180 k-points, bands at 2 k-points): 19 s on 16 vCPUs (AMD EPYC).", "Our DFT code, r²SCAN single point with band energies (5 atoms, 256 k-points, bands at 4 k-points): 7 s on 4 vCPUs (Intel Xeon).", "Our DFT code, r²SCAN DFPT Γ-point phonons, permittivity and Born charges with their ground state (5 atoms, 150 k-points, further k-points of its own for the field's response): 19 s on 4 vCPUs (Intel Xeon 6975P-C).", "pydefect, finite-size charge corrections, 16 runs: 2 to 3 s each on 4 vCPUs, summing to 37 s.", "Its runs, timed or not, include those on the perfect crystal, and the semilocal search for the defect's structures."]}}